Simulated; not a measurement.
{"property": "hyperfine couplings of a paramagnetic defect, as ESR and ENDOR would see them", "host": "hafnon, HfSiO₄", "formula": "HfSiO4", "defect": "Si on a site of Hf next to a vacancy of Hf", "symbol": "Si_Hf–v_Hf", "charge": 0, "spin_S": "1", "method": "Every coupling is calculated by DFT, and not measured, in the plane-wave PAW program VASP 6.6.1 (a patched build), with the tensors as in Szász, Hornos, Marsman and Gali (Phys. Rev. B 88, 075202). Each is under its method's name: the screened hybrid HSE06; DD-PBE0, an unscreened hybrid with a share of 1/ε∞ = 0.269 of exact exchange (with ε∞ from r²SCAN in our DFT code); the meta-GGA r²SCAN; or the GGA PBEsol. With less exact exchange a trapped carrier tends to spread further. The cell has 180 sites, on r²SCAN's lattice from our DFT code, with the Γ point alone, a cutoff of 400 eV and the PAW files Hf_sv, O and Si_GW. The starting structure and the spin came from an earlier search over sites, shapes and spins, in r²SCAN and HSE06 in our DFT code. HSE06 relaxed it at that spin, aiming at forces under 0.05 eV/Å. Each method was then made self-consistent at that one structure and spin, from HSE06's orbitals. The contact term includes VASP's perturbative term for the core's polarisation at O, which VASP finds with a GGA's potential in every method. It leaves out the frozen core's polarisation at Hf and Si. No quadrupole coupling is given for Hf, as the field gradient there depends too much on the PAW file or on spin–orbit coupling. No zero-field splitting is given, since this method can't give one for spins on heavier atoms or on separate anions. The calculation is scalar-relativistic, with no spin–orbit coupling, and so has no g shift and no orbital term. It has no vibrations either. Nuclear spins, moments and abundances are from EasySpin's table, after Stone (IAEA INDC(NDS)-0658 and 0650).", "lab_check": "For nuclei other than transition-metal guests' own, the method passed its check against 73 measured couplings of 45 centres: HSE06's median error in a coupling's size was 7%, with 65 within 30%. DD-PBE0's was 7%, r²SCAN's 10% and PBEsol's 19%. HSE06's median error in 16 measured quadrupole couplings' sizes was 8%, and 58 of 71 centres had the point group of their source's model. Signs weren't checked, and many of the measured values were read from abstracts or from others' tables. Another 8 measured centres have no finished calculation.", "known_error": "In tests in HSE06 on a few centres, the largest coupling of the atom with the most spin changed by up to 7% in a cell twice as large (5 centres, in SiC, AlN, Si₃N₄ and HfO₂), by up to 3% with a higher cutoff and finer grids (9 centres), and by under 1% when relaxed further (10). In the first two of those tests, weaker couplings changed by up to 11% and 6%. All of those were at the Γ point. For five more centres in smaller cells of InGaZnO₄, In₂O₃ and ZnO, three of them at a mean-value point, the higher cutoff and finer grids changed none by over 4%. In narrower gaps the spin reaches further, and the errors are larger: for Se⁺ in Si, in PBEsol, 512 sites on a mesh changed the nearest Si's coupling by about 20%, and a weaker one by over a factor of two. Each PAW file was tested on a few small radicals or free ions, against all-electron X2C in PySCF in the same functional, with the coupling's operator by our own code. Each isotope below has VASP's error in a for the worst test with s-like spin, and for the worst with pure p or d spin, whose a comes from polarisation alone, where there was such a test. Those errors are percentages of the all-electron HSE06 value, and a positive one lies on the side away from zero. With p or d spin, much of r²SCAN's and PBEsol's difference from HSE06 in a is this error in the core's treatment, so b and the atoms' spins compare the functionals more fairly. The field gradients weren't tested in that way. Quadrupole couplings of B, Zn, Ga, Ge and In may be somewhat off. Searching 61 defects again, with three times the random moves, found a lower state at 7 of their 183 stable charges (4%).", "definitions": "Couplings are for H = S·A·I, with the state's whole spin S, and include the sign of the isotope's magnetic moment. The isotropic part a is the contact term. The axial part b is half of the dipolar principal value of largest size, so an axial tensor has a + 2b along its axis and a − b across it. At g = 2, 28.0 MHz splits a line by 1 mT. Vzz is the electric field gradient's principal value of largest size, and η is |Vxx − Vyy|/|Vzz|. In the methods other than HSE06, b and Vzz are from the principal values whose axes lie nearest to HSE06's. An atom's spin is the net spin, in electrons, of all the space that is nearer to it than to any other atom, so a vacancy's is shared among its neighbours. The parts by angular momentum are those within its PAW sphere, which misses much of a diffuse orbital and can take in some of a neighbour's. Places are in Å from the defect's middle. They and the axes are in the Cartesian frame of the primitive cell below. A small v is a vacancy.", "structure_in_HSE06": {"in_words": "One Si lies between the sites, with 4 O at 1.59 to 1.67 Å. An 8-fold site of Hf is empty, 2.03 Å from the Si. An 8-fold site of Hf is empty, 2.12 Å from the Si. The two empty sites are 3.61 Å apart. Of the host's other atoms, these have drawn together: O–O from 2.83 to 1.46 Å. A host's atom between the sites, with an empty site beside it, has sometimes just swung aside, with its bonds whole.", "atoms_as_element_x_y_z_spin": ["Si -0.68 -0.04 -0.01 0.00", "O 0.20 -0.38 -1.30 0.00", "O 0.19 0.22 1.32 0.00", "O -1.71 -1.32 0.23 0.00", "O -1.65 1.30 -0.18 0.00", "O 1.84 2.03 0.29 0.00", "O 2.38 -1.57 0.26 0.89", "O 0.35 -3.68 1.21 0.89", "O 0.30 3.86 -1.05 0.00", "O 0.91 2.69 1.20 0.00", "O 1.66 1.67 -2.77 0.00", "O -1.02 1.67 -2.83 0.00", "O 1.67 -1.66 2.87 0.01", "O -1.02 -1.69 2.86 0.01", "O 0.36 -2.99 -1.36 0.01", "Si -3.00 -1.59 -0.79 0.00", "Si 0.34 1.67 -3.68 0.00", "Si -2.98 1.60 0.78 0.00", "Si 0.42 1.48 2.29 0.00"]}, "spin_on_all_atoms_by_element": {"HSE06": {"Hf": -0.02, "O": 2.03, "Si": -0.01}, "DD-PBE0": {"Hf": -0.02, "O": 2.03, "Si": -0.01}, "r²SCAN": {"Hf": -0.02, "O": 2.04, "Si": -0.02}, "PBEsol": {"Hf": -0.02, "O": 2.04, "Si": -0.02}}, "isotopes": {"²⁹Si": {"I": "1/2", "γ/2π_MHz/T": -8.465, "natural_abundance_percent": 4.6832, "tests_on_radicals": {"with s-like spin": {"all_electron_a_in_HSE06_MHz": -416, "VASP's_error_percent": {"HSE06": 1, "r²SCAN": -5, "PBEsol": 2}}, "with pure p spin": {"all_electron_a_in_HSE06_MHz": -145, "VASP's_error_percent": {"HSE06": 3, "r²SCAN": -15, "PBEsol": 8}}, "VASP's_error_in_b_in_HSE06_percent": -1}}, "¹⁷O": {"I": "5/2", "γ/2π_MHz/T": -5.774, "Q_barn": -0.0256, "natural_abundance_percent": 0.038, "tests_on_radicals": {"with s-like spin": {"all_electron_a_in_HSE06_MHz": -275, "VASP's_error_percent": {"HSE06": 3, "r²SCAN": 15, "PBEsol": 6}}, "with pure p spin": {"all_electron_a_in_HSE06_MHz": -58.8, "VASP's_error_percent": {"HSE06": 5, "r²SCAN": 69, "PBEsol": 19}}, "VASP's_error_in_b_in_HSE06_percent": 2}}, "¹⁷⁷Hf": {"I": "7/2", "γ/2π_MHz/T": 1.728, "Q_barn": 3.37, "natural_abundance_percent": 18.6, "tests_on_radicals": {"with pure d spin": "none", "with s-like spin": {"all_electron_a_in_HSE06_MHz": 511, "VASP's_error_percent": {"HSE06": 10, "r²SCAN": 10, "PBEsol": 12}}, "VASP's_error_in_b_in_HSE06_percent": -7}}}, "about_the_shells": "No symmetry was imposed on the runs. The approximate point group has those of the crystal's operations that keep the nearby atoms within 0.07 Å (0.2 Å in a flexible network, if its bonds match), and the main spins and their couplings within 15%, in HSE06 or on a mesh if one was run. Spins and tensors are averaged over it, since the supercell and its k-point often have less symmetry than the defect. Where they split like nuclei by more than that, the group found is too low. A shell is the nuclei of one element that lie about as far from the defect's middle and whose principal values match within about 5% of the largest, by symmetry or by chance. Its values are their mean, and its place, neighbours and axis are those of one of them. Only the defect's own atoms, those with the most spin and the most strongly coupled are given, and none that lies nearly as close to the defect's image in the next cell. The values are for one frozen structure, whose spin can be gathered on fewer atoms than ESR finds. A real centre that hops or tunnels between like distortions shows their average, and one on another of the host's sites may differ.", "approximate_point_group": "C1", "shells": [{"nucleus": "²⁹Si", "count": 1, "role": "the defect's own", "place_Å": "-0.68 -0.04 -0.01", "from_the_nearest_atom_with_the_most_spin_Å": 3.97, "neighbours": "4 O at 1.59 to 1.67 Å", "spin_on_each_atom": {"HSE06": 0.0, "DD-PBE0": 0.0, "r²SCAN": 0.0, "PBEsol": 0.0}, "isotropic_a_MHz": {"HSE06": 0.05, "DD-PBE0": 0.05, "r²SCAN": 0.1, "PBEsol": 0.19}, "axial_b_MHz": {"HSE06": -0.2, "DD-PBE0": -0.21, "r²SCAN": -0.19, "PBEsol": -0.16}, "principal_values_in_HSE06_MHz": [-0.36, 0.33, 0.18], "axis_of_b_in_HSE06": "0.73 -0.66 0.18"}, {"nucleus": "¹⁷O", "count": 1, "place_Å": "2.38 -1.57 0.26", "from_the_nearest_atom_with_the_most_spin_Å": 3.08, "neighbours": "1 Si at 1.70 Å and 1 Hf at 2.38 Å", "spin_on_each_atom": {"HSE06": 0.886, "DD-PBE0": 0.895, "r²SCAN": 0.807, "PBEsol": 0.628}, "spin_in_its_sphere_in_HSE06": {"s": 0.012, "p": 0.697}, "isotropic_a_MHz": {"HSE06": -20.4, "DD-PBE0": -21.1, "r²SCAN": -44.4, "PBEsol": -9.67}, "core's_part_of_a_in_HSE06_MHz": 54.8, "axial_b_MHz": {"HSE06": -65.3, "DD-PBE0": -65.9, "r²SCAN": -60.3, "PBEsol": -44.5}, "principal_values_in_HSE06_MHz": [-151, 45.5, 44.2], "axis_of_b_in_HSE06": "0.15 0.99 0.08", "quadrupole_coupling_eQVzz/h_MHz": {"HSE06": -14.9, "DD-PBE0": -15.1, "r²SCAN": -13.4, "PBEsol": -9.11}, "η_in_HSE06": 0.35}, {"nucleus": "¹⁷O", "count": 1, "role": "the one with the most spin in HSE06", "place_Å": "0.35 -3.68 1.21", "neighbours": "1 Si at 1.70 Å and 1 Hf at 2.37 Å", "spin_on_each_atom": {"HSE06": 0.888, "DD-PBE0": 0.897, "r²SCAN": 0.798, "PBEsol": 0.626}, "spin_in_its_sphere_in_HSE06": {"s": 0.011, "p": 0.698}, "isotropic_a_MHz": {"HSE06": -20.0, "DD-PBE0": -20.7, "r²SCAN": -43.3, "PBEsol": -8.64}, "core's_part_of_a_in_HSE06_MHz": 54.9, "axial_b_MHz": {"HSE06": -65.3, "DD-PBE0": -65.9, "r²SCAN": -59.4, "PBEsol": -42.9}, "principal_values_in_HSE06_MHz": [-151, 45.8, 44.7], "axis_of_b_in_HSE06": "1.00 0.00 0.00", "quadrupole_coupling_eQVzz/h_MHz": {"HSE06": -14.8, "DD-PBE0": -15.0, "r²SCAN": -13.1, "PBEsol": -8.62}, "η_in_HSE06": 0.36}, {"nucleus": "²⁹Si", "count": 1, "place_Å": "0.34 -5.00 2.29", "from_the_nearest_atom_with_the_most_spin_Å": 1.7, "neighbours": "4 O at 1.61 to 1.70 Å", "spin_on_each_atom": {"HSE06": -0.005, "DD-PBE0": -0.005, "r²SCAN": -0.009, "PBEsol": -0.005}, "spin_in_its_sphere_in_HSE06": {"s": -0.004, "p": -0.009, "d": 0.002}, "isotropic_a_MHz": {"HSE06": 16.3, "DD-PBE0": 16.3, "r²SCAN": 16.7, "PBEsol": 13.8}, "axial_b_MHz": {"HSE06": -0.55, "DD-PBE0": -0.54, "r²SCAN": -0.47, "PBEsol": -0.38}, "principal_values_in_HSE06_MHz": [17.0, 16.6, 15.2], "axis_of_b_in_HSE06": "-0.06 -0.60 0.80"}, {"nucleus": "²⁹Si", "count": 1, "place_Å": "3.70 -1.61 -0.81", "from_the_nearest_atom_with_the_most_spin_Å": 4.42, "neighbours": "4 O at 1.60 to 1.70 Å", "spin_on_each_atom": {"HSE06": -0.006, "DD-PBE0": -0.005, "r²SCAN": -0.01, "PBEsol": -0.006}, "spin_in_its_sphere_in_HSE06": {"s": -0.004, "p": -0.009, "d": 0.002}, "isotropic_a_MHz": {"HSE06": 16.2, "DD-PBE0": 16.3, "r²SCAN": 16.9, "PBEsol": 14.2}, "axial_b_MHz": {"HSE06": -0.55, "DD-PBE0": -0.54, "r²SCAN": -0.47, "PBEsol": -0.38}, "principal_values_in_HSE06_MHz": [17.0, 16.6, 15.2], "axis_of_b_in_HSE06": "-0.60 0.02 0.80"}, {"nucleus": "¹⁷O", "count": 1, "place_Å": "3.50 0.43 1.83", "from_the_nearest_atom_with_the_most_spin_Å": 5.22, "neighbours": "1 Si at 1.62 Å and 2 Hf at 2.12 to 2.34 Å", "spin_on_each_atom": {"HSE06": 0.027, "DD-PBE0": 0.026, "r²SCAN": 0.036, "PBEsol": 0.042}, "spin_in_its_sphere_in_HSE06": {"s": 0.001, "p": 0.025}, "isotropic_a_MHz": {"HSE06": -3.07, "DD-PBE0": -3.12, "r²SCAN": -3.9, "PBEsol": -2.25}, "core's_part_of_a_in_HSE06_MHz": 2.02, "axial_b_MHz": {"HSE06": -2.61, "DD-PBE0": -2.5, "r²SCAN": -3.31, "PBEsol": -3.45}, "principal_values_in_HSE06_MHz": [-8.28, -0.48, -0.44], "axis_of_b_in_HSE06": "0.56 0.59 0.58", "quadrupole_coupling_eQVzz/h_MHz": {"HSE06": 3.32, "DD-PBE0": 3.31, "r²SCAN": 3.12, "PBEsol": 2.91}, "η_in_HSE06": 0.73}, {"nucleus": "¹⁷⁷Hf", "count": 1, "place_Å": "0.35 -4.91 -0.82", "from_the_nearest_atom_with_the_most_spin_Å": 2.37, "neighbours": "8 O at 1.99 to 2.37 Å", "spin_on_each_atom": {"HSE06": -0.009, "DD-PBE0": -0.009, "r²SCAN": -0.009, "PBEsol": -0.009}, "spin_in_its_sphere_in_HSE06": {"p": -0.001, "d": -0.008}, "isotropic_a_MHz": {"HSE06": -5.83, "DD-PBE0": -5.79, "r²SCAN": -6.08, "PBEsol": -5.9}, "axial_b_MHz": {"HSE06": -0.25, "DD-PBE0": -0.25, "r²SCAN": -0.28, "PBEsol": -0.26}, "principal_values_in_HSE06_MHz": [-6.33, -5.66, -5.49], "axis_of_b_in_HSE06": "-0.05 0.59 0.81"}, {"nucleus": "¹⁷⁷Hf", "count": 1, "place_Å": "3.57 -1.63 2.32", "from_the_nearest_atom_with_the_most_spin_Å": 3.98, "neighbours": "8 O at 1.98 to 2.38 Å", "spin_on_each_atom": {"HSE06": -0.008, "DD-PBE0": -0.008, "r²SCAN": -0.009, "PBEsol": -0.009}, "spin_in_its_sphere_in_HSE06": {"p": -0.001, "d": -0.007}, "isotropic_a_MHz": {"HSE06": -5.83, "DD-PBE0": -5.78, "r²SCAN": -6.25, "PBEsol": -6.38}, "axial_b_MHz": {"HSE06": -0.23, "DD-PBE0": -0.23, "r²SCAN": -0.26, "PBEsol": -0.24}, "principal_values_in_HSE06_MHz": [-6.28, -5.67, -5.54], "axis_of_b_in_HSE06": "0.53 -0.26 0.81"}], "agreement_between_methods": {"about": "Each is against HSE06. The overlap is 1 − Σ|s − s′|/Σ(|s| + |s′|) over all atoms, and is 1 where their spins are the same. The counts and the mean are over the shells above that have a principal value of 5 MHz or more in HSE06, and the mean is of the changes' sizes, in the principal value whose axis lies nearest to that of HSE06's largest. DD-PBE0 has nearly HSE06's share of exact exchange in this host, so their agreement is little test.", "DD-PBE0": {"overlap_of_the_atoms'_spins": 0.99, "shells_with_the_same_sign_of_a": "7 of 7", "same_strongest_shell": true, "mean_change_in_the_largest_principal_value_percent": 1}, "r²SCAN": {"overlap_of_the_atoms'_spins": 0.91, "shells_with_the_same_sign_of_a": "7 of 7", "same_strongest_shell": true, "mean_change_in_the_largest_principal_value_percent": 9}, "PBEsol": {"overlap_of_the_atoms'_spins": 0.74, "shells_with_the_same_sign_of_a": "7 of 7", "same_strongest_shell": true, "mean_change_in_the_largest_principal_value_percent": 17}}, "host_crystal": {"space_group": "I4_1/amd", "primitive_cell_Å": ["3.2906 3.2906 2.9854", "-3.2906 -3.2906 2.9854", "3.2906 -3.2906 -2.9854"], "supercell_matrix": [[3, 1, 1], [-1, 0, 2], [-2, -3, -2]], "nearest_image_Å": 13.7}, "run_times": ["a rough start in PBEsol or PBEsol+U, an HSE06 relaxation, and the couplings in HSE06 and then in the three other methods, in VASP (179 atoms): 16,582 s on 16 vCPUs (Intel Xeon)."]}